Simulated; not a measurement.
{"formula": "ScZrRuCu", "space_group": "P4mm", "property": "plasma frequency and Fermi velocity", "method": {"name": "r²SCAN", "program": "The DFT code and BoltzTraP2 26.3.1", "known_error": "In our tests on 28 metals, its plasma frequencies missed the measured ones by 13% in the median and were mostly too high, most of all in the magnets Fe and FeSn, at 1.7 and 2.6 times the measured."}, "notes": ["BoltzTraP2 interpolated the bands from 664 irreducible k-points. The sums over the Fermi surface are at 300 K, without spin–orbit coupling. The plasma frequency is Drude's, unscreened. All electrons are taken to have one mean free path λ, which isn't calculated. Correlations that make electrons heavier are left out."], "values": {"plasma_frequency_eV": 4.81, "rms_fermi_velocity_1e5_m_per_s": 4.72, "resistivity_times_mean_free_path_1e-16_ohm_m2": 10.5, "lowest_plasma_frequency_eV": 4.62, "highest_plasma_frequency_eV": 5.18, "resistivity_times_mean_free_path_along_best_axis_1e-16_ohm_m2": 9.36, "resistivity_times_mean_free_path_along_worst_axis_1e-16_ohm_m2": 11.2}, "structure": {"cell": {"a": 3.249, "c": 6.48}, "sites": [["Sc", "1a", 0, 0, 0], ["Zr", "1a", 0, 0, 0.4913], ["Ru", "1b", 0.5, 0.5, 0.2551], ["Cu", "1b", 0.5, 0.5, 0.7489]], "relaxed_in": "r²SCAN", "starting_structure": "a calculated one from the Alexandria database"}, "ground_state": {"method": "r²SCAN", "program": "dft", "energy_above_hull_meV_per_atom": 48, "magnetic_order": "none"}, "notes_on_the_results": {"notes": ["The plasma frequency is 4.62 eV in the ab plane and 5.18 along c, with a root mean square of 4.81. On their own k-mesh, these sums have 0.68 states per eV and atom at the Fermi level.", "The resistivity times λ is 11.2 × 10⁻¹⁶ Ω m² in the ab plane and 9.36 along c, with a harmonic mean of 10.5."]}, "run_times": {"this_property": ["r²SCAN single point with band energies, 5 runs (4 atoms, 648 k-points): from 10 s (bands at 108 k-points) to 26 s (bands at 320 k-points) on 4 vCPUs (AMD EPYC), summing to 1.7 min.", "BoltzTraP2, band interpolation and Boltzmann transport, 3 runs (4 atoms, 3 bands): from 6 s (108 irreducible k-points) to 10 s (664 irreducible k-points) on 4 vCPUs (AMD EPYC), summing to 23 s.", "Together these used 8.2 vCPU-minutes."]}}